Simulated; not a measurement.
{"formula": "CH7ClCuN2O6", "space_group": "Pnma", "property": "electric field gradients and quadrupole couplings", "method": {"name": "r²SCAN+U+rVV10 (U = 3 eV on Cu)", "program": "dft", "known_error": "In our tests on 74 crystals, none a known magnet or with a U, 83 quadrupole couplings lay typically 10% from the measured ones, but small ones can be far off, and in four salts with nearly degenerate d orbitals Fe's Mössbauer splittings were mostly 1.6 to 3 times too large."}, "notes": ["The gradients are for atoms at rest. Vzz is the tensor's principal value of largest size. A coupling is the size of eQVzz/h, for the isotope's tabulated quadrupole moment Q (Stone, IAEA, INDC(NDS)-0833, 2021). A site's number counts its element's sites in the structure's order.", "The gradients are those of the magnetic state, whose order, uneven filling of the orbitals or slight distortion can give a site a gradient or an asymmetry that the structure's symmetry forbids. Where it makes a site's atoms differ, the largest is given. An NQR line leaves out the hyperfine field of that order, which would split it.", "Our tests had no ²H, and no ¹⁴N in a molecule. Where water or a CH₃, NH₃ or NH₄ group turns, a measured coupling is an average, and can be far smaller.", "The remaining notes are on the crystal's structure and ground state.", "In our tests on ten oxides and oxychlorides of divalent Cu, the gap in r²SCAN with a U missed measured ones by 0.4 eV on average, and was from 1.0 too narrow to 0.4 too wide.", "r²SCAN+U+rVV10 can choose the wrong magnetic order, or give one to a crystal that really has none."], "caution": "Some of these results are doubtful; see the notes after them.", "structure": {"cell": {"a": 7.287, "b": 7.703, "c": 12.218}, "sites": [["Cu", "4c", 0.1805, 0.25, 0.1379], ["C", "4c", 0.3191, 0.25, 0.3536], ["O", "4c", 0.3735, 0.25, 0.2554], ["O", "4c", 0.4234, 0.25, 0.0005], ["O", "4c", 0.4287, 0.25, 0.4334], ["O", "4c", 0.4906, 0.25, 0.8109], ["O", "8d", 0.232, 0.0964, 0.8772], ["N", "8d", 0.1823, 0.5059, 0.1303], ["H", "4c", 0.1717, 0.25, 0.3714], ["H", "8d", 0.0809, 0.5593, 0.1767], ["H", "8d", 0.1615, 0.5492, 0.0524], ["H", "8d", 0.1973, 0.0576, 0.6571], ["Cl", "4c", 0.3428, 0.25, 0.8916]], "relaxed_in": "r²SCAN+U+rVV10 (U = 3 eV on Cu)", "starting_structure": "a measured one from the Crystallography Open Database"}, "values": {"sites": {"Cu": {"Vzz_1e21_V_per_m2": -10.6, "asymmetry": 0.05, "Vzz_axis": "at 88° to its shortest bond (to N)", "isotope": "63Cu", "quadrupole_coupling_size_MHz": 56.3, "highest_NQR_line_MHz": 28.1}, "C": {"Vzz_1e21_V_per_m2": 4.36, "asymmetry": 0.57}, "O1": {"Vzz_1e21_V_per_m2": 9.14, "asymmetry": 0.94, "isotope": "17O", "quadrupole_coupling_size_MHz": 5.66, "highest_NQR_line_MHz": 1.51}, "O2": {"Vzz_1e21_V_per_m2": 19.6, "asymmetry": 0.11, "isotope": "17O", "quadrupole_coupling_size_MHz": 12.1, "highest_NQR_line_MHz": 3.62}, "O3": {"Vzz_1e21_V_per_m2": 8.73, "asymmetry": 0.94, "isotope": "17O", "quadrupole_coupling_size_MHz": 5.41, "highest_NQR_line_MHz": 1.44}, "O4": {"Vzz_1e21_V_per_m2": 19.7, "asymmetry": 0.01, "isotope": "17O", "quadrupole_coupling_size_MHz": 12.2, "highest_NQR_line_MHz": 3.66}, "O5": {"Vzz_1e21_V_per_m2": 19.4, "asymmetry": 0.02, "isotope": "17O", "quadrupole_coupling_size_MHz": 12.0, "highest_NQR_line_MHz": 3.6}, "N": {"Vzz_1e21_V_per_m2": -4.47, "asymmetry": 0.05, "isotope": "14N", "quadrupole_coupling_size_MHz": 2.21, "highest_NQR_line_MHz": 1.68}, "H1": {"Vzz_1e21_V_per_m2": 2.55, "asymmetry": 0.04, "isotope": "2H", "quadrupole_coupling_size_MHz": 0.176, "highest_NQR_line_MHz": 0.134}, "H2": {"Vzz_1e21_V_per_m2": 3.44, "asymmetry": 0.06, "isotope": "2H", "quadrupole_coupling_size_MHz": 0.238, "highest_NQR_line_MHz": 0.182}, "H3": {"Vzz_1e21_V_per_m2": 3.37, "asymmetry": 0.08, "isotope": "2H", "quadrupole_coupling_size_MHz": 0.233, "highest_NQR_line_MHz": 0.179}, "H4": {"Vzz_1e21_V_per_m2": 3.43, "asymmetry": 0.07, "isotope": "2H", "quadrupole_coupling_size_MHz": 0.237, "highest_NQR_line_MHz": 0.182}, "Cl": {"Vzz_1e21_V_per_m2": 0.44, "asymmetry": 0.96, "isotope": "35Cl", "quadrupole_coupling_size_MHz": 0.866, "highest_NQR_line_MHz": 0.495}}}, "ground_state": {"method": "r²SCAN+U+rVV10", "program": "dft", "energy_above_hull_meV_per_atom": 461, "magnetic_order": "antiferromagnetic"}, "notes_on_the_results": {"notes": ["Among the atoms of Cu, Vzz lies along 2 different directions.", "By Löwdin's projections, Cu's d orbitals hold 9.31 electrons, and dxy + dx²−y² − (dxz + dyz)/2 − dz² is −0.61, with z along the axis of Vzz. These counts move charge from anions to cations, so they compare only between sites with like neighbours, and to about 0.03 electron. A positive imbalance makes Vzz more positive, but uneven p orbitals, which aren't counted, often outweigh it.", "Where the asymmetry is near 1, Vzz's sign and axis say little.", "The remaining notes are on the crystal's structure and ground state.", "The electrons with a U may settle in several states, and this is the lowest that a search found in this cell."]}, "run_times": {"this_property": ["r²SCAN+U+rVV10 single point with electric field gradients (72 atoms, 75 k-points, spin-polarised): 2.0 min on 16 vCPUs (AMD EPYC).", "r²SCAN+U+rVV10 single point (72 atoms, 75 k-points, spin-polarised): 3.0 min on 16 vCPUs (AMD EPYC).", "Together these used 80 vCPU-minutes."]}}